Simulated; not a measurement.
{"formula": "CaAlSi", "space_group": "I4_1md", "property": "optical response and colour of a metal", "method": {"name": "r²SCAN", "program": "dft", "known_error": "In our tests on 21 metals, its reflectance near 633 nm missed the measured one by 4 percentage points in the median, but by 19 to 28 in copper, TiN and AuAl₂, and in an earlier test by 38 in VN."}, "notes": ["The spectrum is that of independent particles, without local fields or spin–orbit coupling. The free electrons' damping isn't calculated, but taken as 0.1 eV. The transitions between bands are smeared by 0.1 eV, and their lifetimes, which would smooth peaks and dips, are left out.", "A reflectance is a flat surface's at normal incidence, and the colour is that of its mirror reflection in daylight. They and ε are means over polarisations. The film is free-standing and has that mean ε, and the sunlight is AM1.5G. The sphere is far smaller than the wavelength, and a value for a range is a mean over photon energy. The dip is the lowest clear local minimum from 390 to 750 nm, and its place is only rough.", "The lowest plasmon is taken as the first energy at which ε₁ rises through zero with an ε₂ under 2, or under 5 if that zero is sharp. The strongest peak of energy loss can lie far higher. Over 8 eV ε₁ often grazes zero, so the plasmon can be many eV wide, and another zero could have counted. Its energy hasn't been tested against measurement."], "values": {"unscreened_plasma_energy_of_free_electrons_eV": 3.98, "least_unscreened_plasma_energy_over_polarisations_eV": 3.6, "polarisation_of_plasmon_and_onset": "across c", "lowest_plasmon_eV": 14.08, "interband_onset_eV": null, "reflectance_percent": {"450 nm": 40, "550 nm": 39, "633 nm": 43, "650 nm": 43}, "permittivity_at_633_nm": {"ε1": 3.4, "ε2": 13}, "dip_in_reflectance": {"wavelength_nm": 480, "reflectance_percent": 37}, "interband_ε2": {"0.5 eV": 17, "0.75 eV": 9.7, "1 eV": 9.1, "1.25 eV": 13, "1.5 eV": 13, "2 eV": 12, "3 eV": 17, "5 eV": 7.3}, "colour_CIELAB": {"L*": 69, "a*": 4, "b*": -1, "C*": 4}, "sunlight_absorbed_by_an_opaque_piece_percent": 55, "daylight_through_a_10_nm_film_percent": 37, "width_of_hyperbolic_range_eV": 0.0, "absorption_of_a_small_sphere_in_water_um2_per_um3": {"400 to 700 nm": 13, "700 to 1350 nm": 8.2}, "mean_interband_ε2_from_800_to_2500_nm": 12}, "structure": {"cell": {"a": 4.247, "c": 14.644}, "sites": [["Ca", "4a", 0, 0, 0], ["Al", "4a", 0, 0, 0.4174], ["Si", "4a", 0, 0, 0.5831]], "relaxed_in": "r²SCAN", "starting_structure": "a calculated one from the Alexandria database"}, "ground_state": {"method": "r²SCAN", "program": "dft", "energy_above_hull_meV_per_atom": 12, "magnetic_order": "none"}, "notes_on_the_results": {"notes": ["The free electrons' plasma energy is 3.98 eV (4.2 across c and 3.6 along c). The plasmon is given for light polarised across c, where the crystal conducts best. That polarisation's ε₁ first rises through zero at 1.00 eV, but with an ε₂ of 7.8 that is too damped to count as a plasmon. The lowest zero that is sharp, or has little loss, is the plasmon at 14.08 eV.", "Up to 8 eV, the mean ε₂ of the transitions between bands has local peaks of 17 at 0.5 eV, 15 at 1.7 eV and 17 at 3.1 eV. For light polarised across c, the ε₂ of the transitions between bands is already over 1 at 0.3 eV, the lowest energy that is looked at, so no onset is given. A clear window, in which it stays under 1 just above the plasmon, is looked for only where the plasmon lies under 5 eV.", "At 633 nm, by axis, ε is 5.3 + 11i across c and −0.18 + 18i along c. Depending on the polarisation, it reflects 38% across c and 52% along c, a contrast of 14 points.", "Between 0.5 and 5 eV, a small sphere of it in water absorbs with its most prominent peak at 0.93 eV, where its cross-section for each volume is 11 μm² per μm³ and ε is −3.6 + 7.0i for the polarisation that absorbs most. By 5 eV that cross-section has risen further, to 72. The sphere's plasmon needs ε₁ near −3.5 and a small ε₂.", "From 3.04 eV to 3.56 eV, ε₁ is negative for one polarisation and positive for another, and that is the widest of several such stretches. But to count as hyperbolic it has to be larger in size than ε₂ in both, and no such range is 0.05 eV wide. Within that stretch it comes nearest at 3.34 eV, where ε is 4.7 + 16i across c and −5.3 + 18i along c.", "The remaining notes are on the crystal's structure and ground state.", "The crystal lies 12 meV per atom above another structure of this formula, one from the Materials Project in space group P-6m2."]}, "run_times": {"this_property": ["r²SCAN single point with independent-particle optics (6 atoms, 512 k-points, 66 bands, k·p interpolation between the k-points): 59 s on 4 vCPUs (Intel Xeon)."]}}